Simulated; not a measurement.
{"formula": "Ti2GeSi", "space_group": "Amm2", "property": "plasma frequency and Fermi velocity", "method": {"name": "r²SCAN", "program": "The DFT code and BoltzTraP2 26.3.1", "known_error": "In our tests on 28 metals, its plasma frequencies missed the measured ones by 13% in the median and were mostly too high, most of all in the magnets Fe and FeSn, at 1.7 and 2.6 times the measured."}, "notes": ["BoltzTraP2 interpolated the bands from 3752 irreducible k-points. The sums over the Fermi surface are at 300 K, without spin–orbit coupling. The plasma frequency is Drude's, unscreened. All electrons are taken to have one mean free path λ, which isn't calculated. Correlations that make electrons heavier are left out."], "values": {"plasma_frequency_eV": 2.59, "rms_fermi_velocity_1e5_m_per_s": 3.65, "resistivity_times_mean_free_path_1e-16_ohm_m2": 28.5, "lowest_plasma_frequency_eV": 2.47, "highest_plasma_frequency_eV": 2.8, "resistivity_times_mean_free_path_along_best_axis_1e-16_ohm_m2": 25.3, "resistivity_times_mean_free_path_along_worst_axis_1e-16_ohm_m2": 31.4}, "structure": {"cell": {"a": 3.633, "b": 3.563, "c": 9.473}, "sites": [["Ti", "2a", 0, 0, 0], ["Ti", "2b", 0.5, 0, 0.2858], ["Ge", "2a", 0, 0, 0.7285], ["Si", "2b", 0.5, 0, 0.5533]], "relaxed_in": "r²SCAN", "starting_structure": "a calculated one from the Alexandria database"}, "ground_state": {"method": "r²SCAN", "program": "dft", "energy_above_hull_meV_per_atom": 34, "magnetic_order": "none"}, "notes_on_the_results": {"notes": ["The plasma frequency is 2.80 eV along a, 2.48 along b and 2.47 along c, with a root mean square of 2.59.", "The resistivity times λ is 25.3 × 10⁻¹⁶ Ω m² along a, 29.4 along b and 31.4 along c, with a harmonic mean of 28.5."]}, "run_times": {"this_property": ["r²SCAN single point with band energies, 5 runs (4 atoms, 756 k-points): from 10 s to 16 s (both of those: bands at 320 k-points) on 4 vCPUs (AMD EPYC), summing to 66 s.", "r²SCAN single point with band energies, 2 runs (4 atoms, 756 k-points): 7 s (bands at 1,428 k-points) and 21 s (bands at 3,752 k-points) on 16 vCPUs (AMD EPYC).", "BoltzTraP2, band interpolation and Boltzmann transport, 3 runs (4 atoms, 4 bands): from 3 s (216 irreducible k-points) to 16 s (1,428 irreducible k-points) on 4 vCPUs (Intel Xeon), summing to 23 s.", "BoltzTraP2, band interpolation and Boltzmann transport (4 atoms, 4 bands, 3,752 irreducible k-points): 41 s on 32 vCPUs (Intel Xeon).", "Together these used 35 vCPU-minutes."]}}